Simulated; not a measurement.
{"property": "XPS core-level shifts at a defect", "host": "Hf₀.₅Zr₀.₅O₂ in hafnia's polar orthorhombic form, with Hf and Zr in alternate (001) planes", "formula": "HfZrO4", "space_group": "Pc", "defect": "Sb on a site of Hf", "symbol": "Sb_Hf(+1)", "charge": 1, "series": ["Core-level shifts of the host's atoms around a guest on a site of Hf in Hf₀.₅Zr₀.₅O₂ in hafnia's polar orthorhombic form, with Hf and Zr in alternate (001) planes"], "method": "Every value is calculated by DFT, and not measured, in the plane-wave PAW program VASP 6.6.1. The cell has 144 sites, on a lattice from r²SCAN in our DFT code, with one mean-value k-point, a cutoff of 410 eV and the PAW files Hf_sv_GW, O, Sb_d_GW and Zr_sv. The start is the lowest state of this charge in an earlier search of many sites, shapes and spins, in r²SCAN and HSE06. Its relaxation is in the meta-GGA r²SCAN, as a closed shell. That state's bonds, charges and core levels are used to choose at most three atoms, within 5.5 Å of the defect. On that structure, r²SCAN, the screened hybrid HSE06 and the GGA PBEsol give each one's binding energy as the difference of two total energies (ΔSCF), without and with a whole core hole. Its electron leaves the cell, the valence electrons relax, and the atoms and the other core electrons are held. The hole has no spin, and there is no spin–orbit coupling. Such an energy holds a constant of the PAW file, so only its shift is given, from a reference in the same supercell. Our own code aligns each cell with the perfect one by its far atoms' core levels, and takes out the potential of a charged defect's images, as Kumagai and Oba's point charges (Phys. Rev. B 89, 195205) in the crystal's calculated static permittivity. Bader charges are from critic2, with the smooth valence density summed in the whole density's basins, so they can differ from all-electron ones. The warm-ups start from neutral atoms' density, which in a charged cell draws a harmless warning from VASP's mixer (BRMIX).", "definitions": "A positive shift is to a higher binding energy. It's that between two peaks of one sample, with one Fermi level, in the limit of few defects. A defect that moves the Fermi level also moves all the peaks together, which isn't counted. A charged defect's own potential is counted, with no screening by free carriers or by a nearby defect of the other sign. The initial-state part is from the Kohn–Sham core level in the ground state, and the screening part is the rest, which is negative where the electrons screen the hole better than at the reference. The final state is the one that an SCF with a closed shell reached, and there are no satellites, widths or intensities. Few atoms lie beside a dilute defect, so a shift doesn't show that its peak could be seen. A small v is a vacancy.", "lab_check": "This method missed its lab check, whose mark was a mean miss of 25%. On 36 shifts of a host's atom with one or two known bonds changed, r²SCAN's mean miss was 0.63 eV, or 56% of the measured shifts' mean size (59% in HSE06 and 52% in PBEsol). Of the 34 that were measured at 0.3 eV or more, it gave 33 the right sign and 1 almost no shift, but it gave the smaller shift of Si–H in silicon the wrong sign. All are lines of O, C, Si, Ge or As, so no metal's line was checked, and none was measured at a lone defect in a bulk crystal. They are of the same bond at a surface, at an interface or in a film, where its strain, screening and charge differ. Our shift was too large in 13 of the 14 where our defect was charged (mostly O–H), and too small in 15 of the 22 where it was neutral. On 6 shifts between two forms of a guest, mostly in heavily doped or implanted samples, r²SCAN's mean miss was 2.55 eV (89%), with every sign right. Most of that miss is from two shifts in SiO₂ between forms of opposite charge, which it made about 2.5 times too large.", "known_error": "In our tests in r²SCAN, a cell about twice as large moved 35 shifts at 16 charged defects by a mean 0.02 eV (1.5% of their mean size) and at most 0.08, and 12 shifts at 6 neutral ones by a mean 0.04 eV (6%) and at most 0.15, at a deep defect in silicon. A cutoff of 600 eV with harder PAW files for the light elements moved 20 shifts by a mean 0.01 eV (0.7%). Like atoms' core levels in the perfect cells differ by up to 0.04 eV, and mostly by under 0.01, so a shift of under 0.1 eV means little. Searching 47 defects again, with three times the random moves, found a state that was over 0.1 eV lower at 5 of their 154 stable charges (3%), all in oxides.", "notes": ["Sb's own line isn't given, as this defect is the reference for Sb's other forms in this crystal.", "In our tests on a few gas molecules, this PAW file for Hf, with its frozen core, made Hf 4f shifts from the HfO₂ molecule's line about 0.3 eV (19%) larger than all-electron ΔSCF's in PySCF."], "lines": [{"line": "O 1s", "atom": "O2", "which": "the O whose bonds the defect changes most, or one of several such, which is on or near a site of its own, 2.0 Å from the nearest part of the defect", "neighbours_in_r²SCAN": "1 Sb at 1.96 Å, 1 Hf at 2.22 Å and 1 Zr at 2.27 Å", "Bader_charge_in_r²SCAN_e": -1.29, "against": "the line of O on the same kind of site in the perfect crystal", "shift_eV": {"r²SCAN": 0.73, "HSE06": 0.76, "PBEsol": 0.67}, "shift_from_the_mean_line_of_all_its_sites_eV": {"r²SCAN": 0.5, "HSE06": 0.52, "PBEsol": 0.44}, "agreement_between_methods": "The three methods agree on the sign. They span 0.09 eV, or 12% of their mean size.", "parts_in_r²SCAN_eV": {"initial_state": 0.86, "screening": -0.13}, "alignment_and_images_included_in_r²SCAN_eV": 0.13, "reference_sites_in_r²SCAN": [{"share": 0.25, "neighbours": "2 Hf at 2.12 to 2.24 Å and 2 Zr at 2.15 to 2.26 Å", "Bader_charge_e": -1.34, "shift_from_the_mean_eV": 0.21}, {"share": 0.25, "neighbours": "2 Hf at 2.13 to 2.25 Å and 2 Zr at 2.13 to 2.26 Å", "Bader_charge_e": -1.34, "shift_from_the_mean_eV": 0.23}, {"is_this_atom's": true, "share": 0.25, "neighbours": "2 Hf at 2.04 to 2.13 Å and 1 Zr at 2.17 Å", "Bader_charge_e": -1.32, "shift_from_the_mean_eV": -0.22}, {"share": 0.25, "neighbours": "2 Zr at 2.04 to 2.16 Å and 1 Hf at 2.13 Å", "Bader_charge_e": -1.32, "shift_from_the_mean_eV": -0.22}]}, {"line": "Zr 3d", "atom": "Zr12", "which": "of the Zr at and around the defect, the one with the largest initial-state shift, which is on or near a site of its own, 3.5 Å from the nearest part of the defect", "neighbours_in_r²SCAN": "7 O at 2.02 to 2.32 Å", "Bader_charge_in_r²SCAN_e": 2.68, "against": "the line of Zr in the perfect crystal", "shift_eV": {"r²SCAN": 0.23, "HSE06": 0.24}, "no_value": {"PBEsol": "With the core hole, the electrons didn't pass our tests of convergence."}, "agreement_between_methods": "The two methods agree on the sign. They span 0.01 eV, or 4% of their mean size.", "parts_in_r²SCAN_eV": {"initial_state": 0.23, "screening": 0.0}, "alignment_and_images_included_in_r²SCAN_eV": 0.12, "reference_sites_in_r²SCAN": [{"neighbours": "7 O at 2.04 to 2.26 Å", "Bader_charge_e": 2.67}]}, {"line": "Hf 4f", "atom": "Hf13", "which": "of the Hf at and around the defect, the one with the largest initial-state shift, which is on or near a site of its own, 3.5 Å from the nearest part of the defect", "neighbours_in_r²SCAN": "7 O at 2.02 to 2.40 Å", "Bader_charge_in_r²SCAN_e": 2.65, "against": "the line of Hf in the perfect crystal", "shift_eV": {"r²SCAN": 0.2, "HSE06": 0.21, "PBEsol": 0.18}, "agreement_between_methods": "The three methods agree on the sign. They span 0.03 eV, or 15% of their mean size.", "parts_in_r²SCAN_eV": {"initial_state": 0.19, "screening": 0.01}, "alignment_and_images_included_in_r²SCAN_eV": 0.13, "reference_sites_in_r²SCAN": [{"neighbours": "7 O at 2.04 to 2.25 Å", "Bader_charge_e": 2.66}]}], "structure_in_r²SCAN": {"shape": "One Sb lies on a 7-fold site of Hf, with 6 O at 1.96 to 2.11 Å.", "largest_force_eV_per_Å": 0.03, "triplet_above_the_closed_shell_at_this_structure_and_k_point_eV": 3.92, "nearest_and_most_shifted_atoms": {"columns": "atom, x, y and z (Å from the defect's middle), Bader charge (e), and initial-state shift (eV; Hf 4f, O 1s and Zr 3d) from its own site in the perfect crystal, or for one of the defect's own atoms from its reference", "rows": ["Sb1 0.000 0.000 0.000 +3.00 –", "O2 -0.992 1.499 -0.789 -1.29 +0.86", "O3 0.403 0.957 1.710 -1.31 +0.62", "O4 -1.404 -0.999 1.044 -1.30 +0.77", "O5 1.613 0.961 -0.765 -1.31 +0.62", "O6 0.813 -1.314 -1.324 -1.31 +0.63", "O7 1.171 -1.342 1.140 -1.33 +0.54", "O8 -1.812 -1.139 -1.444 -1.30 -0.19", "O9 -2.226 1.664 1.717 -1.32 +0.17", "Zr10 2.259 -0.025 2.480 +2.68 +0.20", "Zr11 2.195 -0.039 -2.660 +2.67 +0.21", "Zr12 -0.426 -2.424 2.436 +2.68 +0.23", "Hf13 2.546 -2.428 -0.098 +2.65 +0.19", "O14 0.421 0.941 -3.385 -1.31 +0.14", "Zr15 -0.484 -2.417 -2.646 +2.68 +0.08", "Zr16 -0.458 2.685 2.460 +2.68 +0.20", "O17 -1.682 3.918 -1.351 -1.34 +0.22"]}, "primitive_cell_Å": ["0.0000 5.0511 0.0000", "-0.0077 0.0000 5.0781", "5.2654 0.0000 -0.0080"], "supercell_matrix": [[-2, 1, -1], [1, -2, -1], [-1, -2, 1]], "nearest_image_Å": 12.5}, "run_times": ["r²SCAN relaxation in VASP, with core levels and a triplet's single point (144 atoms): 1,773 s on 16 vCPUs (AMD EPYC).", "r²SCAN relaxation of the perfect cell in VASP, with core levels (144 atoms): 748 s on 16 vCPUs (AMD EPYC).", "r²SCAN single point in VASP, and its Bader charges in critic2, 2 runs (144 atoms): 243 to 254 s each on 16 vCPUs (AMD EPYC, Intel Xeon).", "r²SCAN single points without a core hole and with each, in VASP, from a semilocal warm-up, 4 runs (144 atoms): 438 to 1,360 s each on 16 vCPUs (AMD EPYC, Intel Xeon).", "HSE06 single point without a core hole, in VASP, from a semilocal warm-up, 2 runs (144 atoms): 1,260 to 1,276 s each on 16 vCPUs (AMD EPYC, Intel Xeon).", "HSE06 single point with a core hole, in VASP, from a semilocal warm-up, 9 runs (144 atoms): 953 to 2,318 s each on 16 vCPUs (AMD EPYC, Intel Xeon).", "PBEsol single points without a core hole and with each, in VASP, from a semilocal warm-up, 4 runs (144 atoms): 208 to 1,089 s each on 16 vCPUs (AMD EPYC).", "PBEsol single point without a core hole, in VASP, from a semilocal warm-up (144 atoms): 122 s on 16 vCPUs (AMD EPYC)."]}